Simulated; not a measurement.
{"formula": "UScTc2", "space_group": "P4/mmm", "property": "electric field gradients and quadrupole couplings", "method": {"name": "r²SCAN", "program": "dft", "known_error": "In our tests on 74 crystals, none a known magnet or with a U, 83 quadrupole couplings lay typically 10% from the measured ones, but small ones can be far off, and in four salts with nearly degenerate d orbitals Fe's Mössbauer splittings were mostly 1.6 to 3 times too large."}, "notes": ["The gradients are for atoms at rest. Vzz is the tensor's principal value of largest size. A coupling is the size of eQVzz/h, for the isotope's tabulated quadrupole moment Q (Stone, IAEA, INDC(NDS)-0833, 2021).", "Spin–orbit coupling is left out, which can move the gradients at and beside U. In our tests it moved some heavy elements' by next to nothing, and Bi's in Bi₂Se₃ by over half.", "The gradients are those of the magnetic state, whose order, uneven filling of the orbitals or slight distortion can give a site a gradient or an asymmetry that the structure's symmetry forbids. Where it makes a site's atoms differ, the largest is given. An NQR line leaves out the hyperfine field of that order, which would split it.", "The remaining notes are on the crystal's structure and ground state.", "A partly filled 5f shell has several states in r²SCAN, and a calculation can end in one that is up to 0.1 eV per atom above the lowest, with another gap and another ranking of the magnetic orders. In our tests, r²SCAN's volumes for metals with moments on uranium ran from 4% too small to 7% too large.", "DFT can miss strong correlation in the 5f bands of uranium, so the real states at the Fermi level may be quite different."], "caution": "Some of these results are doubtful; see the notes after them.", "values": {"sites": {"U": {"Vzz_1e21_V_per_m2": null}, "Sc": {"Vzz_1e21_V_per_m2": 0.47, "asymmetry": 0.0, "Vzz_axis": "along c (towards a neighbouring U)", "isotope": "45Sc", "quadrupole_coupling_size_MHz": 2.52, "highest_NQR_line_MHz": 0.54}, "Tc": {"Vzz_1e21_V_per_m2": -2.03, "asymmetry": 0.0, "isotope": "99Tc", "quadrupole_coupling_size_MHz": 6.33, "highest_NQR_line_MHz": 1.05}}}, "structure": {"cell": {"a": 3.314, "c": 6.546}, "sites": [["U", "1a", 0, 0, 0], ["Sc", "1b", 0, 0, 0.5], ["Tc", "2h", 0.5, 0.5, 0.2229]], "relaxed_in": "r²SCAN", "starting_structure": "a calculated one from the Open Quantum Materials Database"}, "ground_state": {"method": "r²SCAN", "program": "dft", "energy_above_hull_meV_per_atom": 77, "magnetic_order": "ferromagnetic", "kind_of_order_is_decided_in_this_method": false}, "notes_on_the_results": {"notes": ["In 10²¹ V/m², Vzz comes out as −22.6 (asymmetry 0.00) at U. That isn't given as a value, since the f shell may be partly filled, and this calculation can't be relied on for which of its orbitals are filled.", "At Tc, a coarser mesh of k-points may change the gradient by up to a quarter, or by 0.04 × 10²¹ V/m² where it is small.", "The remaining notes are on the crystal's structure and ground state.", "The crystal lies 77 meV per atom above another structure of this formula, one from our own calculations in space group C2/m.", "The ground state's moments on uranium are the spins alone, without the orbital moments that spin–orbit coupling brings. The real moments on uranium, and their order, may be quite different, and in many such metals they vanish.", "The magnetic order is undecided, since the lowest states are too close to rank with confidence. DFT often gives a metal weak moments that the real one lacks, so this one's may not be real.", "The moments vanish in a run with spin–orbit coupling, so the magnetic order that is given may exist only without it."]}, "run_times": {"this_property": ["r²SCAN single point with electric field gradients, 2 runs (4 atoms, spin-polarised): 2.1 min (5,408 k-points) and 2.6 min (13,824 k-points) on 16 vCPUs."]}}